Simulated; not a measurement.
{"formula": "Zr5Ge4", "space_group": "P4_12_12", "property": "electric field gradients and quadrupole couplings", "method": {"name": "r²SCAN", "program": "dft", "known_error": "In our tests on 74 crystals, 83 quadrupole couplings of various elements lay typically 10% from the measured ones, and within 25% four times in five, though small ones can be far off."}, "notes": ["The gradients are for atoms at rest. Vzz is the tensor's principal value of largest size. A coupling is the size of eQVzz/h, for the isotope's tabulated quadrupole moment Q (Stone, IAEA, INDC(NDS)-0833, 2021). A site's number counts its element's sites in the structure's order."], "caution": "Some of these results are doubtful; see the notes after them.", "structure": {"cell": {"a": 7.259, "c": 13.199}, "sites": [["Zr", "4a", 0.1714, 0.1714, 0], ["Zr", "8b", 0.0009, 0.3448, 0.2191], ["Zr", "8b", 0.0017, 0.8462, 0.1231], ["Ge", "8b", 0.0394, 0.3022, 0.8162], ["Ge", "8b", 0.1408, 0.799, 0.9218]], "relaxed_in": "r²SCAN", "starting_structure": "a calculated one from the Materials Project"}, "values": {"sites": {"Zr1": {"Vzz_1e21_V_per_m2": 1.95, "asymmetry": 0.6, "isotope": "91Zr", "quadrupole_coupling_size_MHz": 8.28, "highest_NQR_line_MHz": 2.34}, "Zr2": {"Vzz_1e21_V_per_m2": 3.13, "asymmetry": 0.73, "isotope": "91Zr", "quadrupole_coupling_size_MHz": 13.3, "highest_NQR_line_MHz": 3.69}, "Zr3": {"Vzz_1e21_V_per_m2": 2.8, "asymmetry": 0.7, "isotope": "91Zr", "quadrupole_coupling_size_MHz": 11.9, "highest_NQR_line_MHz": 3.32}, "Ge1": {"Vzz_1e21_V_per_m2": 9.68, "asymmetry": 0.77, "Vzz_axis": "at 18° to its shortest bond (to Ge)", "isotope": "73Ge", "quadrupole_coupling_size_MHz": 45.9, "highest_NQR_line_MHz": 7.27}, "Ge2": {"Vzz_1e21_V_per_m2": -9.15, "asymmetry": 0.58, "Vzz_axis": "at 38° to its shortest bond (to Zr)", "isotope": "73Ge", "quadrupole_coupling_size_MHz": 43.4, "highest_NQR_line_MHz": 7.03}}}, "ground_state": {"method": "r²SCAN", "program": "dft", "energy_above_hull_meV_per_atom": 0, "magnetic_order": "none"}, "notes_on_the_results": {"notes": ["By Löwdin's projections, Ge1's p orbital along the axis of Vzz holds 0.94 electrons, and the two across it 1.10 each on average; Ge2's p orbital along the axis of Vzz holds 1.12 electrons, and the two across it 1.01 each on average. These counts move charge from anions to cations, so they compare only between sites with like neighbours, and to about 0.03 electron. In our tests an imbalance of under 0.2 electron followed the gradient poorly.", "At Zr1, Zr2 and Zr3, a coarser mesh of k-points may change the gradient by up to a quarter, or by 0.04 × 10²¹ V/m² where it is small.", "The remaining notes are on the crystal's structure and ground state.", "Learned potentials relaxed some other structures of this formula and put them higher, and DFT didn't calculate them, so one may still be lower."]}, "run_times": {"this_property": ["r²SCAN single point with electric field gradients, 2 runs (36 atoms): 32 s (72 k-points) and 60 s (150 k-points) on 16 vCPUs (AMD EPYC).", "r²SCAN single point (36 atoms, 128 k-points): 58 s on 16 vCPUs (AMD EPYC).", "Together these used 40 vCPU-minutes."]}}